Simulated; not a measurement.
{"formula": "Ti4SnSb2", "space_group": "I-42d", "property": "plasma frequency and Fermi velocity", "method": {"name": "r²SCAN", "program": "The DFT code and BoltzTraP2 26.3.1", "known_error": "In our tests on 28 metals, its plasma frequencies missed the measured ones by 13% in the median and were mostly too high, most of all in the magnets Fe and FeSn, at 1.7 and 2.6 times the measured."}, "notes": ["BoltzTraP2 interpolated the bands from 834 irreducible k-points. The sums over the Fermi surface are at 300 K, without spin–orbit coupling. The plasma frequency is Drude's, unscreened. All electrons are taken to have one mean free path λ, which isn't calculated. Correlations that make electrons heavier are left out.", "These are the figures of the magnetic order that is given, and can change much with that order."], "caution": "The crystal's structure or ground state is in some doubt; see the notes after the results.", "structure": {"cell": {"a": 8.211, "c": 8.195}, "sites": [["Ti", "16e", 0.0812, 0.1674, 0.2963], ["Sn", "4a", 0, 0, 0], ["Sb", "8d", 0.3723, 0.25, 0.125]], "relaxed_in": "r²SCAN", "starting_structure": "a calculated one from the Alexandria database"}, "values": {"plasma_frequency_eV": 1.52, "rms_fermi_velocity_1e5_m_per_s": 2.06, "resistivity_times_mean_free_path_1e-16_ohm_m2": 46.7, "lowest_plasma_frequency_eV": 1.51, "highest_plasma_frequency_eV": 1.52, "resistivity_times_mean_free_path_along_best_axis_1e-16_ohm_m2": 46.0, "resistivity_times_mean_free_path_along_worst_axis_1e-16_ohm_m2": 47.1}, "ground_state": {"method": "r²SCAN", "program": "dft", "energy_above_hull_meV_per_atom": 44, "magnetic_order": "antiferromagnetic", "kind_of_order_is_decided_in_this_method": false}, "notes_on_the_results": {"notes": ["The plasma frequency is 1.51 eV in the ab plane and 1.52 along c, with a root mean square of 1.52. On their own k-mesh, these sums have 0.41 states per eV and atom at the Fermi level.", "The resistivity times λ is 47.1 × 10⁻¹⁶ Ω m² in the ab plane and 46.0 along c, with a harmonic mean of 46.7.", "The remaining notes are on the crystal's structure and ground state.", "The magnetic order is undecided, since the lowest states are too close to rank with confidence. Only some starts reach its moments, and DFT often gives such a metal moments that the real one lacks, so this one's may not be real."]}, "run_times": {"this_property": ["r²SCAN single point with band energies, 8 runs (14 atoms, 7×7×7 k-mesh, spin-polarised): from 37 s (bands at 51 k-points) to 2.8 min (bands at 320 k-points) on 16 vCPUs, summing to 13 min.", "BoltzTraP2, band interpolation and Boltzmann transport, 4 runs (14 atoms, 20 bands): from 10 s (51 irreducible k-points) to 14 s (834 irreducible k-points) on 4 vCPUs (AMD EPYC), summing to 44 s.", "Together these used 3.6 vCPU-hours."]}}